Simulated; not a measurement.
{"formula": "Ge5SbTe7", "space_group": "Cm", "property": "band gap", "method": {"name": "HSE06, without phonons or spin–orbit coupling, but for the values that name the coupling", "program": "dft", "known_error": "In our tests HSE06 closed several narrow gaps, of up to 0.3 eV, and an optical one of 0.75 eV. A zero can also be false where the real crystal has a lower symmetry."}, "notes": ["The calculation keeps the crystal's symmetry, so it could miss a gap that needs orbitals or charges to order, or atoms to pair."], "values": {"band_gap_eV": 0.0, "band_gap_with_spin_orbit_eV": 0.0}, "structure": {"cell": {"a": 13.986, "b": 4.126, "c": 25.34, "beta": 92.38}, "sites": [["Ge", "2a", 0, 0, 0], ["Ge", "2a", -0.0019, 0, 0.3467], ["Ge", "2a", 0.1555, 0, 0.7847], ["Ge", "2a", 0.1744, 0, 0.5656], ["Ge", "2a", 0.2779, 0, 0.2761], ["Ge", "2a", 0.2804, 0, 0.06], ["Ge", "2a", 0.4405, 0, 0.8441], ["Ge", "2a", 0.4612, 0, 0.497], ["Ge", "2a", 0.7227, 0, 0.4135], ["Ge", "2a", 0.7266, 0, 0.9187], ["Sb", "2a", 0.5396, 0, 0.1708], ["Sb", "2a", 0.889, 0, 0.6428], ["Te", "2a", 0.0838, 0, 0.4603], ["Te", "2a", 0.0984, 0, 0.8892], ["Te", "2a", 0.1897, 0, 0.1688], ["Te", "2a", 0.2535, 0, 0.6732], ["Te", "2a", 0.3516, 0, 0.3879], ["Te", "2a", 0.3769, 0, 0.962], ["Te", "2a", 0.5342, 0, 0.7499], ["Te", "2a", 0.5482, 0, 0.5994], ["Te", "2a", 0.6234, 0, 0.3157], ["Te", "2a", 0.6562, 0, 0.0259], ["Te", "2a", 0.8157, 0, 0.5344], ["Te", "2a", 0.8203, 0, 0.8127], ["Te", "2a", 0.9008, 0, 0.248], ["Te", "2a", 0.9265, 0, 0.1006]], "relaxed_in": "r²SCAN+rVV10", "starting_structure": "a calculated one from the Alexandria database"}, "ground_state": {"method": "r²SCAN+rVV10", "program": "dft", "energy_above_hull_meV_per_atom": 59, "band_gap_eV": 0.0, "band_gap_with_spin_orbit_eV": 0.0, "magnetic_order": "none"}, "notes_on_the_results": {"notes": ["When HSE06 is made self-consistent with spin–orbit coupling, there is still no gap."]}, "run_times": {"this_property": ["HSE06 single point with band energies (26 atoms, 20 k-points, bands at 10 k-points): 6.8 min on 32 vCPUs (AMD EPYC).", "r²SCAN+SOC single point with band energies (26 atoms, 40 k-points, with a search for the band edges over many further k-points): 2.7 min on 16 vCPUs (AMD EPYC).", "HSE06+SOC single point with band energies (26 atoms, 20 k-points, bands at 3 k-points): 31 min on 16 vCPUs (Intel Xeon).", "r²SCAN single point (26 atoms, 20 k-points): 33 s on 4 vCPUs (AMD EPYC).", "r²SCAN single point (26 atoms, 144 k-points): 77 s on 16 vCPUs (AMD EPYC).", "r²SCAN single point with band energies (26 atoms, 80 k-points, bands at 96 k-points): 1.8 min on 16 vCPUs (AMD EPYC).", "Together these used 13 vCPU-hours."]}}